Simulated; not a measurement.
{"formula": "Mn4GaAl5", "space_group": "C2/m", "property": "electric field gradients and quadrupole couplings", "method": {"name": "r²SCAN", "program": "dft", "known_error": "In our tests on 74 crystals, none a known magnet or with a U, 83 quadrupole couplings lay typically 10% from the measured ones, but small ones can be far off, and in four salts with nearly degenerate d orbitals Fe's Mössbauer splittings were mostly 1.6 to 3 times too large."}, "notes": ["The gradients are for atoms at rest. Vzz is the tensor's principal value of largest size. A coupling is the size of eQVzz/h, for the isotope's tabulated quadrupole moment Q (Stone, IAEA, INDC(NDS)-0833, 2021). A site's number counts its element's sites in the structure's order.", "The gradients are those of the magnetic state, whose order, uneven filling of the orbitals or slight distortion can give a site a gradient or an asymmetry that the structure's symmetry forbids. Where it makes a site's atoms differ, the largest is given. An NQR line leaves out the hyperfine field of that order, which would split it.", "The remaining notes are on the crystal's structure and ground state.", "r²SCAN can give a metal moments that are too large, or that the real one lacks, and can choose the wrong order.", "r²SCAN's large moments on Mn made several metals' volumes over 5% too large in our tests."], "caution": "Some of these results are doubtful; see the notes after them.", "values": {"sites": {"Mn1": {"Vzz_1e21_V_per_m2": 3.78, "asymmetry": 0.37, "isotope": "55Mn", "quadrupole_coupling_size_MHz": 30.1, "highest_NQR_line_MHz": 8.81}, "Mn2": {"Vzz_1e21_V_per_m2": -1.01, "asymmetry": 0.36, "isotope": "55Mn", "quadrupole_coupling_size_MHz": 8.06, "highest_NQR_line_MHz": 2.36}, "Ga": {"Vzz_1e21_V_per_m2": 11.3, "asymmetry": 0.02, "isotope": "69Ga", "quadrupole_coupling_size_MHz": 46.8, "highest_NQR_line_MHz": 23.4}, "Al1": {"Vzz_1e21_V_per_m2": 3.77, "asymmetry": 0.08, "Vzz_axis": "at 70° to its shortest bond (to Mn)", "isotope": "27Al", "quadrupole_coupling_size_MHz": 13.4, "highest_NQR_line_MHz": 4.0}, "Al2": {"Vzz_1e21_V_per_m2": -2.5, "asymmetry": 0.45, "Vzz_axis": "towards a neighbouring Mn", "isotope": "27Al", "quadrupole_coupling_size_MHz": 8.87, "highest_NQR_line_MHz": 2.57}, "Al3": {"Vzz_1e21_V_per_m2": -2.14, "asymmetry": 0.51, "Vzz_axis": "towards a neighbouring Mn", "isotope": "27Al", "quadrupole_coupling_size_MHz": 7.59, "highest_NQR_line_MHz": 2.18}}}, "structure": {"cell": {"a": 13.58, "b": 4.027, "c": 6.226, "beta": 117.3}, "sites": [["Mn", "4i", 0.1741, 0, 0.9243], ["Mn", "4i", 0.4837, 0, 0.2291], ["Ga", "2a", 0, 0, 0], ["Al", "2c", 0, 0, 0.5], ["Al", "4i", 0.3274, 0, 0.7882], ["Al", "4i", 0.3317, 0, 0.3653]], "relaxed_in": "r²SCAN", "starting_structure": "a calculated one from the Alexandria database"}, "ground_state": {"method": "r²SCAN", "program": "dft", "energy_above_hull_meV_per_atom": 67, "magnetic_order": "ferromagnetic"}, "notes_on_the_results": {"notes": ["By Löwdin's projections, Al1's p orbital along the axis of Vzz holds 0.62 electrons, and the two across it 0.86 each on average; Al2's p orbital along the axis of Vzz holds 0.90 electrons, and the two across it 0.73 each on average; Al3's p orbital along the axis of Vzz holds 0.91 electrons, and the two across it 0.76 each on average. These counts move charge from anions to cations, so they compare only between sites with like neighbours, and to about 0.03 electron. In our tests such counts followed large changes of a gradient, but not always those of about 10%.", "At Mn1, Mn2 and Ga, a coarser mesh of k-points may change the gradient by up to a quarter, or by 0.04 × 10²¹ V/m² where it is small."]}, "run_times": {"this_property": ["r²SCAN single point with electric field gradients, 2 runs (10 atoms, spin-polarised): 63 s (1,296 k-points) and 1.9 min (2,560 k-points) on 16 vCPUs (AMD EPYC).", "r²SCAN single point (10 atoms, 576 k-points, spin-polarised): 38 s on 16 vCPUs (AMD EPYC).", "Together these used 57 vCPU-minutes."]}}